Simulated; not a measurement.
{"formula": "C9H10ClF2NPd", "space_group": "P-1", "property": "band gap", "method": {"name": "HSE06, without phonons or spin–orbit coupling, but for the values that name the coupling", "program": "dft", "known_error": "In our tests on crystals of molecules or rare-gas atoms, HSE06's gap was 2 to 4.6 eV narrower than our G₀W₀'s and 3.8 narrower than one measured band gap, though 0.3 above one edge of absorption."}, "notes": ["If this gap lies between the filled and the empty d levels of Pd, excitations within that shell can absorb light far below it.", "HSE06's band edges were sought on its k-mesh, at points where the ground state's bands lie at or near their edges, and where its own levels pointed to a narrower gap. So a place that symmetry doesn't fix is usually taken from those bands, and is only rough.", "Coordinates of k are in the reciprocal axes of the conventional cell."], "values": {"band_gap_eV": 4.22, "gap_type": "direct", "valence_top_at": "near k = (0.26, 0.16, 0.3)", "conduction_bottom_at": "near k = (0.26, 0.16, 0.3)", "least_direct_gap_eV": 4.22, "band_gap_with_spin_orbit_eV": 4.18}, "structure": {"cell": {"a": 7.337, "b": 8.33, "c": 8.917, "alpha": 80.07, "beta": 65.95, "gamma": 72.99}, "sites": [["N", "2i", 0.1545, 0.2137, 0.2306], ["H", "2i", -0.0005, 0.3323, 0.4561], ["H", "2i", 0.041, 0.5836, 0.849], ["H", "2i", 0.0472, 0.1097, 0.4746], ["H", "2i", 0.1496, 0.7669, 0.5956], ["H", "2i", 0.1386, 0.4731, 0.2042], ["H", "2i", 0.2232, 0.3745, 0.0165], ["H", "2i", 0.313, 0.6344, 0.2014], ["H", "2i", 0.3374, 0.0289, 0.6459], ["H", "2i", 0.3757, 0.2382, 0.3174], ["H", "2i", 0.4686, 0.2044, 0.1059], ["Pd", "2i", 0.1306, 0.024, 0.1206], ["C", "2i", 0.0029, 0.2223, 0.4025], ["C", "2i", 0.1169, 0.38, 0.1444], ["C", "2i", 0.3324, 0.8868, 0.2127], ["C", "2i", 0.3685, 0.1669, 0.2284], ["C", "2i", 0.3699, 0.2725, 0.6566], ["C", "2i", 0.3838, 0.712, 0.2354], ["C", "2i", 0.4192, 0.099, 0.6773], ["C", "2i", 0.4301, 0.9808, 0.2589], ["C", "2i", 0.4688, 0.3657, 0.6984], ["Cl", "2i", 0.1162, 0.8013, 0.0003], ["F", "2i", 0.2253, 0.3538, 0.5947], ["F", "2i", 0.4176, 0.5347, 0.6755]], "relaxed_in": "r²SCAN+rVV10", "starting_structure": "a measured one from the Crystallography Open Database"}, "ground_state": {"method": "r²SCAN+rVV10", "program": "dft", "energy_above_hull_meV_per_atom": 256, "band_gap_eV": 3.01, "magnetic_order": "none"}, "notes_on_the_results": {"notes": ["The conduction bands are as low at a point near k = (0.32, 0.19, 0.22), to within 0.01 eV.", "The gap with spin–orbit coupling is HSE06's, less the 0.04 eV that the coupling takes from the gap in r²SCAN on this structure.", "The remaining notes are on the crystal's structure and ground state.", "Its volume ends 5% smaller than in the measured structure from which it began. The calculation leaves out thermal and zero-point expansion."]}, "run_times": {"this_property": ["HSE06 single point with band energies (48 atoms, 12 k-points, bands at 8 k-points): 45 s on 16 vCPUs (Intel Xeon).", "r²SCAN single point, 2 runs (48 atoms): 15 s (3×3×3 k-mesh) and 15 s (80 k-points) on 16 vCPUs (Intel Xeon).", "r²SCAN single point with band energies, 3 runs (48 atoms, 3×3×3 k-mesh): from 11 s (bands at 30 k-points) to 35 s (bands at 91 k-points) on 16 vCPUs, summing to 64 s.", "r²SCAN+SOC single point with band energies (48 atoms, 3×3×3 k-mesh, with a search for the band edges over many further k-points): 39 s on 16 vCPUs (Intel Xeon).", "Together these used 47 vCPU-minutes.", "Of these, the runs added for a study of the band edges with spin–orbit coupling (methods run: r²SCAN, r²SCAN+SOC) used 35 vCPU-minutes.", "A calculation may also rest on runs that weren't added for it."]}}